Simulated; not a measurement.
{"what": "The least recoil energy that knocks GeCl off a surface, as in sputtering and in the ion step of plasma atomic layer etching", "surface": "Ge(100)-(2×1), with one Cl on each dimer atom", "kick": "It's given to the group GeCl, led by its Ge, 25° from the outward normal, towards one azimuth that was drawn at random from those with no atom straight ahead. All its atoms get the same velocity, whereas a real collision usually hits one. Of a recoil of the Ge alone, only 67% would be the motion of the group as a whole, so its threshold could be quite different.", "series": "Other records change the material, its ending, the modifier, its coverage, the kicked atoms or the angle.", "method": "Born–Oppenheimer molecular dynamics in plane-wave PAW DFT, with r²SCAN in VASP, a cutoff of 400 eV and no dipole correction. It has a shifted 2×2 mesh, Gaussian smearing of 0.08 eV, whose free energy it follows, and the PAW files Cl, Ge and H.", "search": "The kicked atoms are given one common velocity, and the rest start still, at 0 K. Velocity Verlet moves them on VASP's forces, with no thermostat and a time step that keeps each move under about 0.1 Å. As bonds stretch, the electrons are solved again from spin-polarised starts, and a lower state is taken. A trial near the threshold then goes back to about where that state became the lower. The energy that it still gains is added to the outward motion of the kicked atoms and their ligands. A trial ends once the leading atom has turned back, or has come clear, with whatever it carries, by 2.5 Å more than the covalent radii's sum and at least 4 Å, or by 0.8 Å less once it's over the whole slab and pulled by under 0.2 eV/Å. One that does neither in 1.6 ps or 700 steps, or that nears the slab's next image, counts as not leaving. One that is clear counts as leaving if it has energy to spare. That is its kinetic energy along the normal, less the binding that remains and the numerical drift of the total energy, of which a hot molecule, or one with atoms that weren't kicked, is charged only its rise's share. The binding comes from the slab and the fragment calculated apart, each neutral and as it stands. Kicks are tried until one that takes it off and one that doesn't lie within 6%. That assumes that a stronger kick never does less, which can fail where the atom runs into others or can take them with it. Where that seemed likely, a weaker kick was tried too.", "limits": "This is one site and one direction, and counts only the first flight. What leaves is taken to be neutral, and the electrons stay in their lowest state that was found. Their total spin is free to change, which a real flight may be too quick for, and would then cost more. There are no vibrations, which would spread the threshold, and no spin–orbit coupling, which would lower it for a heavy open-shell atom. It isn't the ion energy at which sputtering begins, since an ion passes on only part of its energy, and that has to be turned outwards.", "check_against_measurements": "Three thresholds in r²SCAN were checked against electron-beam damage. A threshold's largest part is the energy to free an atom, which was checked by 24 elements' cohesive energies, without zero-point or spin–orbit terms. In r²SCAN those are a mean of 0.36 eV (6%) off, and the differences between elements 0.51 eV (25%), of which 94% have the right sign. The three thresholds meet the marks that were set beforehand, but those differences miss theirs, of 20%, so a comparison between elemental solids is rough. Ge's own cohesive energy is 3.89 eV, 0.8% over its sublimation enthalpy at 298 K (CODATA, 1989). Its bonds to other elements weren't checked.", "slab": "Cl₈Ge₅₆H₁₆, over 128 Å². The slab was cut from the bulk crystal, with 7 atomic layers and an H-capped back. The lowest 2 layers and their H are held. Its lattice is r²SCAN+rVV10's, from our DFT code. Its free atoms were relaxed in r²SCAN in VASP, to a largest force of 0.03 eV/Å.", "threshold_in_r²SCAN": {"eV": 6.06, "between_eV": [6.025, 6.356], "found": "where the spare energy vanishes, by interpolation", "the_Ge_leaves_just_above_it_as": "GeCl₂"}, "the_kicked_atoms": {"about": "In r²SCAN, before the kick. Bonds are judged by distance, up to 1.25 times the covalent radii's sum, but none is counted between a compound's cations, and only one for an H on a non-metal. Bader's charges scatter by about 0.1 e between like atoms, and divide a bond between the host's own atoms unreliably.", "kicked_mass_Da": 108.1, "depth_of_the_Ge_under_the_highest_atom_Å": 2.03, "bonds_to_the_rest_Å": {"Ge–Ge": [2.45, 2.45, 2.52]}, "bonds_within_the_group_Å": {"Ge–Cl": [2.16]}, "Bader_charges_e": {"the_kicked_Ge": 0.48, "the_whole_group": -0.01, "mean_of_the_atoms_that_hold_it": {"Ge": 0.15}}, "the_slab's_gap_on_these_k_points_eV": 1.35}, "frozen_removal_energy": {"about": "The energy to take the kicked atoms far away with every atom frozen, theirs and the slab's, as single points on the r²SCAN structure. The slab and the free atoms are each neutral, and each the lowest that a few starting spins led to. The other methods start from r²SCAN's electronic states, and only rVV10 has long-range dispersion. Nothing relaxes, so it's more than a desorption energy.", "eV": {"r²SCAN": 4.82, "r²SCAN+rVV10": 5.09, "PBEsol": 4.69, "RPBE": 3.73, "HSE06": 4.87}, "the_methods": "agree that it costs energy", "spread_eV": 1.37, "spread_%_of_r²SCAN's": 28.3, "moments_in_r²SCAN_μB": {"free GeCl": 1, "the slab that is left": 0.99}}, "trials_in_r²SCAN": [{"kick_eV": 5.177, "outcome": "the Ge turned back", "after_fs": 592, "steps_calculated": 138, "highest_rise_of_the_group's_centre_Å": 3.5, "drift_of_the_total_energy_%_of_the_kick": 1.2}, {"kick_eV": 6.025, "outcome": "GeCl₂ comes clear, but would fall back", "after_fs": 474, "steps_calculated": 113, "highest_rise_of_the_group's_centre_Å": 5.2, "kinetic_energy_along_the_normal_eV": 0.12, "binding_that_remains_eV": 0.11, "spare_eV": -0.03, "gained_by_changes_of_spin_state_eV": 0.02, "drift_of_the_total_energy_%_of_the_kick": 1.3}, {"kick_eV": 6.356, "outcome": "GeCl₂ leaves", "after_fs": 363, "steps_calculated": 89, "highest_rise_of_the_group's_centre_Å": 5.1, "kinetic_energy_along_the_normal_eV": 0.43, "binding_that_remains_eV": 0.12, "spare_eV": 0.27, "gained_by_changes_of_spin_state_eV": 0.02, "drift_of_the_total_energy_%_of_the_kick": 0.9}, {"kick_eV": 7.013, "outcome": "GeCl₂ leaves", "after_fs": 280, "steps_calculated": 76, "highest_rise_of_the_group's_centre_Å": 4.92, "kinetic_energy_along_the_normal_eV": 0.91, "binding_that_remains_eV": 0.11, "spare_eV": 0.78, "gained_by_changes_of_spin_state_eV": 0.02, "drift_of_the_total_energy_%_of_the_kick": 0.3}, {"kick_eV": 7.781, "outcome": "GeCl₂ leaves", "after_fs": 271, "steps_calculated": 82, "highest_rise_of_the_group's_centre_Å": 5.4, "kinetic_energy_along_the_normal_eV": 1.19, "binding_that_remains_eV": 0.1, "spare_eV": 1.09, "gained_by_changes_of_spin_state_eV": 0.02, "drift_of_the_total_energy_%_of_the_kick": 0.1}], "the_slowest_flight_that_left": {"about": "In r²SCAN, after the kick of 6.356 eV. The rise, the kinetic energy and the pull are along the normal, for the centre of mass of the kicked atoms with any ligands that hung on them, less any that have broken away. Their moment is that within the PAW spheres, which hold only part of it.", "columns": ["fs", "rise_Å", "kinetic_energy_eV", "the_cell's_potential_energy_eV", "pull_back_eV_per_Å", "moment_μB"], "rows": [[18.79, 0.56, 4.38, 1.0, 2.7, 0.0], [36.4, 1.01, 3.0, 2.45, 3.05, 0.0], [61.09, 1.52, 2.01, 3.39, 1.06, 0.1], [91.37, 2.06, 1.59, 3.65, 0.69, 0.02], [122.53, 2.55, 1.28, 3.9, 0.61, 0.0], [158.26, 3.06, 0.93, 4.09, 0.77, 0.0], [198.44, 3.53, 0.68, 4.5, -0.11, 0.0], [242.41, 4.01, 0.56, 4.31, 0.96, 0.0], [304.89, 4.51, 0.45, 4.4, -1.99, 0.0], [354.01, 5.02, 0.46, 4.52, 1.16, 0.0]], "hardest_pull_eV_per_Å": 3.2, "at_a_rise_of_Å": 0.86, "as_GeCl₂_comes_clear": {"angle_from_the_normal_deg": 44, "kinetic_energy_of_its_sideways_motion_eV": 0.41, "kinetic_energy_of_its_rotation_and_vibration_eV": 0.36, "kinetic_energy_of_the_slab_eV": 0.58, "largest_move_of_an_atom_of_the_slab_Å": 1.46}}, "tests_of_the_method": {"The frozen removal energy in r²SCAN on a Γ-centred 3×3 mesh": {"eV": 4.83, "difference_eV": 0.01, "difference_%": 0.1}}, "structure": {"about": "In Å, with atoms counted from 0.", "cell": [[11.313, 0.0, 0.0], [0.0, 11.313, 0.0], [0.0, 0.0, 25.3]], "symbols": ["Ge", "Ge", "Ge", "Ge", "Ge", "Ge", "Ge", "Ge", "Ge", "Ge", "Ge", "Ge", "Ge", "Ge", "Ge", "Ge", "Ge", "Ge", "Ge", "Ge", "Ge", "Ge", "Ge", "Ge", "Ge", "Ge", "Ge", "Ge", "Ge", "Ge", "Ge", "Ge", "Ge", "Ge", "Ge", "Ge", "Ge", "Ge", "Ge", "Ge", "Ge", "Ge", "Ge", "Ge", "Ge", "Ge", "Ge", "Ge", "Ge", "Ge", "Ge", "Ge", "Ge", "Ge", "Ge", "Ge", "H", "H", "H", "H", "H", "H", "H", "H", "H", "H", "H", "H", "H", "H", "H", "H", "Cl", "Cl", "Cl", "Cl", "Cl", "Cl", "Cl", "Cl"], "positions": [[8.485, 5.657, 2.937], [0.0, 8.485, 2.937], [8.485, 0.0, 2.937], [0.0, 2.828, 2.937], [2.828, 5.657, 2.937], [5.657, 8.485, 2.937], [2.828, 0.0, 2.937], [5.657, 2.828, 2.937], [9.899, 4.243, 4.351], [1.414, 7.071, 4.351], [9.899, 9.899, 4.351], [1.414, 1.414, 4.351], [4.243, 4.243, 4.351], [7.071, 7.071, 4.351], [4.243, 9.899, 4.351], [7.071, 1.414, 4.351], [0.019, 5.638, 5.757], [2.848, 8.466, 5.757], [11.294, 0.02, 5.757], [2.808, 2.848, 5.758], [5.637, 5.676, 5.758], [8.465, 8.505, 5.758], [5.676, 11.294, 5.757], [8.504, 2.809, 5.757], [1.414, 4.243, 7.243], [4.242, 7.071, 7.243], [1.414, 9.9, 7.092], [4.242, 1.414, 7.093], [7.071, 4.243, 7.093], [9.899, 7.071, 7.093], [7.07, 9.9, 7.243], [9.899, 1.414, 7.243], [2.828, 5.657, 8.697], [5.656, 8.485, 8.697], [2.829, 0.0, 8.468], [5.657, 2.828, 8.468], [8.485, 5.656, 8.468], [0.0, 8.485, 8.468], [8.485, 0.001, 8.697], [0.0, 2.828, 8.697], [4.305, 4.181, 10.011], [7.133, 7.009, 10.01], [4.179, 9.961, 10.012], [7.008, 1.476, 10.012], [9.836, 4.304, 10.012], [1.352, 7.133, 10.012], [9.961, 9.838, 10.011], [1.477, 1.352, 10.011], [6.18, 5.135, 11.261], [9.009, 7.962, 11.26], [5.133, 0.523, 11.262], [7.96, 3.352, 11.263], [10.79, 6.179, 11.26], [2.304, 9.008, 11.263], [0.523, 10.791, 11.261], [3.351, 2.306, 11.262], [7.637, 4.809, 2.005], [9.333, 6.505, 2.005], [0.848, 9.333, 2.005], [10.465, 7.637, 2.005], [7.639, 10.467, 2.0], [9.331, 0.846, 2.0], [10.467, 1.982, 2.0], [0.846, 3.674, 2.0], [1.982, 4.81, 2.0], [3.674, 6.503, 2.0], [4.81, 7.639, 2.0], [6.503, 9.331, 2.0], [1.98, 10.465, 2.005], [3.676, 0.848, 2.005], [4.809, 1.98, 2.005], [6.505, 3.676, 2.005], [5.656, 5.659, 13.287], [8.486, 8.482, 13.288], [5.655, 0.003, 13.29], [8.482, 2.834, 13.291], [11.312, 5.66, 13.289], [2.824, 8.49, 13.292], [-0.001, 0.001, 13.288], [2.828, 2.826, 13.289]], "held_atoms": [0, 1, 2, 3, 4, 5, 6, 7, 8, 9, 10, 11, 12, 13, 14, 15, 56, 57, 58, 59, 60, 61, 62, 63, 64, 65, 66, 67, 68, 69, 70, 71], "kicked_atoms": [48, 72], "direction_of_the_kick": [0.007, 0.423, 0.906], "moves_of_over_0.2_Å_by_the_end_of_the_trial_at_6.356_eV": {"Ge 17": [-0.15, 0.15, 0.01], "Ge 25": [-0.14, 0.18, -0.04], "Ge 26": [-0.07, 0.15, 0.12], "Ge 32": [-0.15, 0.22, -0.07], "Ge 34": [-0.06, 0.19, 0.11], "Ge 40": [-0.06, 0.15, -0.22], "Ge 41": [-0.54, -0.29, -0.12], "Ge 43": [0.18, 0.12, 0.19], "Ge 44": [-0.09, -0.16, 0.21], "Ge 46": [-0.16, -0.04, 0.25], "Ge 47": [-0.03, 0.05, 0.28], "Ge 48": [0.61, 3.05, 5.33], "Ge 49": [-0.33, -0.38, -0.36], "Ge 51": [0.18, -0.19, 0.73], "Ge 54": [0.0, -0.11, 0.29], "Ge 55": [0.15, 0.17, 0.16], "Cl 72": [2.05, 3.79, 4.63], "Cl 73": [-0.17, -0.19, 1.48], "Cl 75": [1.06, -0.99, -0.16], "Cl 76": [-0.3, 0.3, 0.18], "Cl 77": [0.28, -0.13, -0.06], "Cl 78": [0.5, -0.5, 0.43], "Cl 79": [0.26, 0.17, 0.21]}}, "run_times": ["r²SCAN relaxation in VASP (80 atoms): 347 s on 32 vCPUs (Intel Xeon).", "single point in VASP (r²SCAN), 8 runs (77 to 80 atoms): 89 to 635 s each on 32 vCPUs (AMD EPYC, Intel Xeon).", "single points of a free atom or molecule in VASP, in several spin states (r²SCAN), 5 runs (2 to 3 atoms): 41 to 75 s each on 16 vCPUs (AMD EPYC, Intel Xeon).", "a leg of a r²SCAN trajectory in VASP, 13 runs (80 atoms): 717 to 5,307 s each on 32 vCPUs (AMD EPYC, Intel Xeon).", "single points in VASP (r²SCAN, r²SCAN+rVV10, PBEsol, RPBE), 2 runs (78 to 80 atoms): 145 to 848 s each on 32 vCPUs (AMD EPYC, Intel Xeon).", "single points of a free atom or molecule in VASP, in several spin states (r²SCAN, r²SCAN+rVV10, PBEsol, RPBE) (2 atoms): 133 s on 16 vCPUs (Intel Xeon).", "r²SCAN single point in VASP, with Bader's charges by critic2 (80 atoms): 142 s on 32 vCPUs (AMD EPYC).", "single points in VASP (r²SCAN, HSE06), 2 runs (78 to 80 atoms): 995 to 3,456 s each on 32 vCPUs (AMD EPYC).", "single points of a free atom or molecule in VASP, in several spin states (r²SCAN, HSE06) (2 atoms): 87 s on 16 vCPUs (Intel Xeon)."]}